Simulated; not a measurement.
{"formula": "BaLu2O4", "space_group": "Fd-3m", "property": "Seebeck coefficient against doping and temperature", "of": {"carriers": "holes"}, "method": {"name": "Boltzmann equation at a constant relaxation time, on HSE06's bands with spin–orbit coupling, as our own script fitted them to its levels and r²SCAN's", "program": "The DFT code and BoltzTraP2 26.3.1", "known_error": "In our only tests with gaps over 1 eV in r²SCAN, on three oxides and TiCoSb, whose gaps reach 2.2 eV, it fell short of all 14 measured coefficients, typically by a third."}, "notes": ["BoltzTraP2 interpolated the bands from 62 k-points that symmetry leaves distinct, and misses further points near the edges by about 2 meV.", "Each mass is that of one parabolic band with as many holes and the same conductivity or Seebeck coefficient.", "While one sign of carrier conducts, the coefficient depends on how the relaxation time changes with energy, and not on its length. The second set of values has scattering in proportion to the density of states, which in doped crystals missed measurements by more, nearly always falling short, and sometimes had the wrong sign.", "Doping only moves the Fermi level in the static crystal's bands, which is crude at 10²¹ per cm³. Phonon drag and polarons are left out, and whether the crystal can be so doped or so heated isn't calculated.", "The remaining notes are on the crystal's structure and ground state.", "The gap in r²SCAN is typically 20 to 30% too narrow, by our tests."], "caution": "Some of these results are doubtful; see the notes after them.", "structure": {"origin_choice": 2, "cell": {"a": 9.787}, "sites": [["Ba", "8a", 0.125, 0.125, 0.125], ["Lu", "16d", 0.5, 0.5, 0.5], ["O", "32e", 0.2714, 0.2714, 0.2714]], "relaxed_in": "r²SCAN", "starting_structure": "a calculated one from the Open Quantum Materials Database"}, "values": {"net_doping_per_cm3": [1e+18, 1e+19, 1e+20, 1e+21], "seebeck_coefficient_microvolt_per_K": {"300 K": [695, 497, 301, 127], "600 K": [773, 574, 376, 182], "900 K": [809, 611, 413, 216]}, "seebeck_coefficient_with_scattering_by_density_of_states_microvolt_per_K": {"300 K": [639, 441, 247, 84], "600 K": [722, 524, 326, 135], "900 K": [766, 568, 370, 174]}, "conductivity_over_relaxation_time_1e18_per_ohm_m_s": {"300 K": [0.019, 0.19, 1.9, 18], "600 K": [0.016, 0.16, 1.6, 15], "900 K": [0.012, 0.12, 1.2, 11]}, "fermi_level_below_the_valence_band_top_eV": {"300 K": [-0.15, -0.09, -0.02, 0.06], "600 K": [-0.35, -0.23, -0.11, 0.03], "900 K": [-0.58, -0.4, -0.22, -0.03]}, "conductivity_mass_in_electron_masses": {"300 K": [1.5, 1.5, 1.5, 1.5], "600 K": [1.8, 1.8, 1.8, 1.9], "900 K": [2.3, 2.3, 2.3, 2.5]}, "seebeck_mass_in_electron_masses": {"300 K": [4.8, 4.8, 4.8, 4.9], "600 K": [4.3, 4.3, 4.3, 4.1], "900 K": [3.9, 3.9, 3.8, 3.7]}, "highest_power_factor_over_relaxation_time_1e10_W_per_m_K2_s": {"300 K": 30, "600 K": 49, "900 K": 52}, "doping_at_that_power_factor_per_cm3": {"300 K": 8e+20, "600 K": 1e+21, "900 K": 1e+21}, "seebeck_coefficient_at_that_power_factor_microvolt_per_K": {"300 K": 140, "600 K": 182, "900 K": 216}, "gap_of_these_bands_eV": 4.42}, "ground_state": {"method": "r²SCAN", "program": "dft", "energy_above_hull_meV_per_atom": 45, "magnetic_order": "none"}, "notes_on_the_results": {"notes": ["The bands are r²SCAN's, corrected by a fit to HSE06's own levels at 45 k-points. Near the edges the fit misses a point that is left out of it by about 8 meV, on average.", "The bands have a gap of 4.42 eV, against a gap of 3.29 eV in r²SCAN with spin–orbit coupling.", "Within 0.3 eV of their top, the valence bands have maxima at X (3 valleys, shared by 2 bands), at L (4 valleys, 0.17 eV lower) and at L (4 valleys, 0.22 eV lower). Valleys with a barrier of under 15 meV between them count as one.", "The highest power factor is sought among the dopings of 10¹⁷ to 10²¹ per cm³ that give the coefficient the carriers' own sign, and leave the Fermi level within 0.5 eV of the gap. At 600 and 900 K it is still rising at one of those limits.", "The remaining notes are on the crystal's structure and ground state.", "Another structure of this formula, one from the Materials Project in space group Pnma, lies 45 meV per atom below the crystal."]}, "run_times": {"this_property": ["r²SCAN+SOC single point with band energies, 4 runs (14 atoms, 4×4×4 k-mesh): from 8 s (bands at 16 k-points) to 51 s (bands at 62 k-points) on 16 vCPUs, summing to 82 s.", "r²SCAN+SOC single point with band energies (14 atoms, 4×4×4 k-mesh, bands at 3 k-points): 32 s on 4 vCPUs (Intel Xeon).", "Gaussian-process model of a hybrid's correction to the bands, 4 runs: 1 to 3 s each on 4 vCPUs (AMD EPYC), summing to 8 s.", "HSE06+SOC single point with band energies, 4 runs (14 atoms, 16 k-points, light settings): from 49 s (bands at 9 k-points) to 62 s (bands at 12 k-points) on 16 vCPUs (AMD EPYC), summing to 3.9 min.", "BoltzTraP2, band interpolation and Boltzmann transport (14 atoms, 13 bands, 62 irreducible k-points): 7 s on 4 vCPUs (AMD EPYC).", "BoltzTraP2, band interpolation and search for valleys (14 atoms, 13 bands, 62 irreducible k-points): 3 s on 4 vCPUs (AMD EPYC).", "Together these used 87 vCPU-minutes."]}}